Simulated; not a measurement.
{"formula": "Cu3(AsO4)2", "space_group": "P-1", "property": "surface energy and band edges", "of": {"face": "(1 0 0)", "terminations": ["Cu, with O at 0.67 Å beneath it as cut", "O, with O at 0.34 Å, Cu at 0.56 Å, O at 0.81 Å and As at 1.02 Å beneath it as cut"]}, "method": {"name": "r²SCAN on a slab", "program": "dft"}, "notes": ["The cut breaks 12.1 Cu–O (1.91 to 1.97 Å) bonds per nm², for the two new faces together.", "The slab's two sides differ, so its energy and stress are their means, and any pair of numbers is in the order of the terminations.", "The slab is bare and stoichiometric. A learned potential (PET-OMat) chose its cut.", "The remaining notes are on the crystal's structure and ground state.", "r²SCAN can choose the wrong magnetic order, or give one to a crystal that really has none."], "caution": "Some of these results are doubtful; see the notes after them.", "structure": {"cell": {"a": 5.038, "b": 5.499, "c": 6.344, "alpha": 71.34, "beta": 86.68, "gamma": 68.29}, "sites": [["Cu", "1a", 0, 0, 0], ["Cu", "2i", 0.2623, 0.1997, 0.3288], ["As", "2i", 0.3616, 0.346, 0.7825], ["O", "2i", 0.1426, 0.6635, 0.6392], ["O", "2i", 0.2157, 0.2127, 0.0236], ["O", "2i", 0.315, 0.6551, 0.1607], ["O", "2i", 0.3789, 0.1232, 0.6379]], "relaxed_in": "r²SCAN", "starting_structure": "a calculated one from the Materials Project", "slab": {"atoms": 130, "thickness_A": 23.3, "surface_cell": {"a": 6.34, "b": 10.8, "gamma": 74.8}}}, "values": {"mean_surface_energy_J_per_m2": null, "ionisation_energy_eV": null, "electron_affinity_eV": null}, "ground_state": {"method": "r²SCAN", "program": "dft", "energy_above_hull_meV_per_atom": 0, "magnetic_order": "antiferromagnetic"}, "notes_on_the_results": {"notes": ["As cut, the slab has an electric field inside, from a polar cut or from charge that passes between its sides, and it wasn't relaxed. Another termination of this face needn't have one. Such a field tilts a slab's levels, and makes its energy depend on its thickness. So its figures are unreliable, and none is given as a value.", "The remaining notes are on the crystal's structure and ground state.", "Without a U, the gap in r²SCAN of a compound with moments on an open d shell can be several times too narrow."], "on_the_method": {"known_error": "None applies, since it gives no value."}}, "run_times": {"this_property": ["The learned potential PET-OMat, first guess at the structure, which DFT may not use (26 atoms): 8 s on 4 vCPUs (Intel Xeon).", "The learned potential PET-OMat, screening and relaxations of candidate slabs, 4 runs: from 2.0 min (at most 96 atoms, 1 face) to 5.2 min (at most 96 atoms, 9 faces) on 16 vCPUs, summing to 15 min.", "r²SCAN relaxation in a fixed cell, 6 runs (spin-polarised, cell with vacuum): from 34 s (52 atoms, 6 k-points, 5 steps) to 12 min (130 atoms, 12 k-points, 8 steps) on 16 vCPUs (AMD EPYC), summing to 22 min.", "r²SCAN single point, 14 runs (spin-polarised): from 13 s (26 atoms, 60 k-points) to 7.5 min (130 atoms, 15 k-points, cell with vacuum) on 16 vCPUs (AMD EPYC), summing to 24 min.", "r²SCAN single point with band energies, 4 runs (spin-polarised): from 10 s (26 atoms, 24 k-points, bands at 1 k-point) to 12 min (130 atoms, 15 k-points, bands at 17 k-points, cell with vacuum) on 16 vCPUs (AMD EPYC), summing to 22 min.", "HSE06 single point with band energies (26 atoms, 24 k-points, bands at 2 k-points, spin-polarised): 71 s on 16 vCPUs (AMD EPYC).", "HSE06 single point (52 atoms, 6 k-points, spin-polarised, cell with vacuum): 56 min on 16 vCPUs (AMD EPYC).", "HSE06 single point, 2 runs (78 atoms, 6 k-points, spin-polarised, cell with vacuum): 1.7 h each on 32 vCPUs (AMD EPYC).", "Together these used 145 vCPU-hours.", "These runs were for 4 cuts of its faces together."]}}